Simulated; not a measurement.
{"formula": "Zn3Fe2(SeO3)6", "space_group": "P2_1/c", "property": "magnetic ordering temperature, exchange couplings and magnons", "method": {"name": "r²SCAN+U (U = 2.5 eV on Fe) fit to collinear orders' energies, with a classical Monte Carlo", "program": "The DFT code and UppASD 6.0.2", "known_error": "On oxides and fluorides with a U it was mostly too low, and came within a quarter of the measured ordering temperature for 7 of 9 in our first test but only 1 of 11 in a second, where it gave 0.1 to 2 times the measured one, and it was far too high for a ferromagnetic iodide."}, "notes": ["These values belong to the calculated collinear order, which may well not be the real one, and another order would have others.", "The couplings are from the energies of collinear orders, with the relaxed crystal held. 15 runs were made, in cells of up to 116 atoms. The k-meshes have 6 to 12 points.", "The model leaves out anisotropy, which can hold a collinear order against a small gain.", "The Curie–Weiss temperature is much rougher than an ordering temperature, and can have the wrong sign where couplings compete.", "A coupling's neighbours are the number of such pairs that an atom of its first site has, on average.", "With the same couplings, quantum spins S would have mean-field and Curie–Weiss temperatures (S + 1)/S times as large as these classical ones.", "With a U the couplings and magnons may still be too strong. Classical spins order too low, which can hide that in the temperature.", "The remaining notes are on the crystal's structure and ground state.", "In our tests on oxides, the gap in r²SCAN with a U missed measured ones by 0.5 eV on average, and was about as often too wide as too narrow.", "r²SCAN+U can choose the wrong magnetic order, or give one to a crystal that really has none."], "caution": "Some of these results are doubtful; see the notes after them.", "structure": {"cell": {"a": 12.532, "b": 8.355, "c": 7.694, "beta": 96.36}, "sites": [["Zn", "2a", 0, 0, 0], ["Zn", "4e", 0.1216, 0.1011, 0.3826], ["Fe", "4e", 0.3282, 0.504, 0.1387], ["Se", "4e", 0.1048, 0.6805, 0.1827], ["Se", "4e", 0.2784, 0.0985, 0.0569], ["Se", "4e", 0.4543, 0.6986, 0.8631], ["O", "4e", 0.0007, 0.7396, 0.5449], ["O", "4e", 0.0257, 0.5274, 0.2409], ["O", "4e", 0.1634, 0.0422, 0.1414], ["O", "4e", 0.1759, 0.5885, 0.0318], ["O", "4e", 0.2516, 0.0191, 0.8556], ["O", "4e", 0.2509, 0.2006, 0.5138], ["O", "4e", 0.3669, 0.7308, 0.1951], ["O", "4e", 0.3864, 0.5307, 0.9131], ["O", "4e", 0.4507, 0.1135, 0.7532]], "relaxed_in": "r²SCAN+U (U = 2.5 eV on Fe)", "starting_structure": "a measured one from the Crystallography Open Database"}, "values": {"neel_temperature_K": null, "mean_field_temperature_K": null, "curie_weiss_temperature_K": -75, "model_keeps_the_order": false, "magnon_bandwidth_meV": null, "mean_spins_with_what_they_induce_μB": {"Fe": 5.0}, "chief_couplings": [{"pair": "Fe–Fe", "distance_Å": 5.01, "neighbours": 1, "spins": "parallel", "J_meV": -4.25}, {"pair": "Fe–Fe", "distance_Å": 5.63, "neighbours": 2, "spins": "opposed", "J_meV": -3.36}, {"pair": "Fe–Fe", "distance_Å": 5.73, "neighbours": 2, "spins": "opposed", "J_meV": -0.92}, {"pair": "Fe–Fe", "distance_Å": 6.11, "neighbours": 2, "spins": "opposed", "J_meV": -3.22}, {"pair": "Fe–Fe", "distance_Å": 6.65, "neighbours": 1, "spins": "parallel", "J_meV": -0.05}, {"pair": "Fe–Fe", "distance_Å": 7.69, "neighbours": 2, "spins": "parallel", "J_meV": -0.06}, {"pair": "Fe–Fe", "distance_Å": 8.27, "neighbours": 1, "spins": "parallel", "J_meV": -0.05}]}, "ground_state": {"method": "r²SCAN+U", "program": "dft", "energy_above_hull_meV_per_atom": 0, "magnetic_order": "antiferromagnetic"}, "notes_on_the_results": {"notes": ["They are fitted to E = −Σ J e·e over pairs of unit vectors, so a positive J favours parallel spins. There are 7 couplings, out to 8.3 Å, which take in those of longer bonds. The fit misses the energies by 0.00 meV per spin, where those energies span 15 meV per spin.", "All of one atom's couplings add up to: Fe +10.5 meV. In such a sum each counts as positive where it favours this order. In the model, parallel spins lie 15 meV per spin above this order, with the structure held.", "Cooled in UppASD, the model ends in a spiral or canted state, 0.16 meV per spin below this order. That gain is 2.9% of the cooled state's energy. In that state the Fe–Fe pairs at 5.01 Å that are parallel in this order have a mean cosine of +0.44, and the Fe–Fe pairs at 6.11 Å that are opposed in this order have a mean cosine of −0.80.", "In a classical Monte Carlo (UppASD) the cooled state orders at 14 K, against 42 K in mean field. Since that state isn't the collinear order that was calculated, neither of its temperatures is given as a value. In one direction its order has next to no stiffness, since its layers or chains are hardly coupled or since couplings cancel, and a lone layer or chain of such spins never quite orders. So the Monte Carlo's figure is only an estimate: the temperature at which the order spreads across the finite sample that was simulated, or across one of its layers. Whether and where the real crystal orders would depend on its anisotropy and on quantum fluctuations, which are left out."]}, "run_times": {"this_property": ["r²SCAN+U single point, 15 runs (spin-polarised): from 19 s (58 atoms, 12 k-points) to 52 s (116 atoms, 8 k-points) on 16 vCPUs (AMD EPYC), summing to 9.3 min.", "UppASD, classical Heisenberg Monte Carlo temperature scan with the model's ground state (4 spins and 22 couplings per cell, supercells of some thousands of spins): 20 s on 16 vCPUs (Intel Xeon).", "Together these used 2.6 vCPU-hours."]}}